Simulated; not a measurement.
{"formula": "Ni8ZnSi2", "space_group": "C2/m", "property": "electric field gradients and quadrupole couplings", "method": {"name": "r²SCAN", "program": "our DFT code", "known_error": "In our tests on 74 crystals, 83 quadrupole couplings of various elements lay typically 10% from the measured ones, and within 25% four times in five, though small ones can be far off."}, "notes": ["The gradients are for atoms at rest. Vzz is the tensor's principal value of largest size. A coupling is the size of eQVzz/h, for the isotope's tabulated quadrupole moment Q (Stone, IAEA, INDC(NDS)-0833, 2021). A site's number counts its element's sites in the structure's order.", "The gradient at Ni1, Ni2, Ni3 and Ni4 is less sure than the known error says. In our repeats of gradients over 0.3 × 10²¹ V/m² that passed our other checks, our DFT code's and VASP's sizes differed by over a quarter at 17 of 48 sites of Ni and 12 of 44 of Ir, against 4% of all others."], "caution": "Some of these results are doubtful; see the notes after them.", "structure": {"cell": {"a": 12.321, "b": 3.607, "c": 5.649, "beta": 109.5}, "sites": [["Ni", "4i", 0.1007, 0, 0.469], ["Ni", "4i", 0.1784, 0, 0.9224], ["Ni", "4i", 0.3454, 0, 0.7767], ["Ni", "4i", 0.4602, 0, 0.2736], ["Zn", "2a", 0, 0, 0], ["Si", "4i", 0.2841, 0, 0.3342]], "relaxed_in": "r²SCAN", "starting_structure": "a calculated one from the Alexandria database"}, "values": {"sites": {"Ni1": {"Vzz_1e21_V_per_m2": 2.32, "asymmetry": 0.52, "isotope": "61Ni", "quadrupole_coupling_size_MHz": 9.08, "highest_NQR_line_MHz": 4.74}, "Ni2": {"Vzz_1e21_V_per_m2": 1.89, "asymmetry": 0.33, "isotope": "61Ni", "quadrupole_coupling_size_MHz": 7.38, "highest_NQR_line_MHz": 3.76}, "Ni3": {"Vzz_1e21_V_per_m2": -3.85, "asymmetry": 0.52, "isotope": "61Ni", "quadrupole_coupling_size_MHz": 15.1, "highest_NQR_line_MHz": 7.87}, "Ni4": {"Vzz_1e21_V_per_m2": 1.97, "asymmetry": 0.43, "isotope": "61Ni", "quadrupole_coupling_size_MHz": 7.72, "highest_NQR_line_MHz": 3.98}, "Zn": {"Vzz_1e21_V_per_m2": -2.32, "asymmetry": 0.21, "Vzz_axis": "at 27° to its shortest bond (to Ni)", "isotope": "67Zn", "quadrupole_coupling_size_MHz": 6.84, "highest_NQR_line_MHz": 2.03}, "Si": {"Vzz_1e21_V_per_m2": 2.17, "asymmetry": 0.76}}}, "ground_state": {"method": "r²SCAN", "program": "our DFT code", "energy_above_hull_meV_per_atom": 64, "magnetic_order": "none"}, "notes_on_the_results": {"notes": ["At Ni1, Ni2, Ni3, Ni4 and Si, a coarser mesh of k-points may change the gradient by up to a quarter, or by 0.04 × 10²¹ V/m² where it is small.", "The remaining notes are on the crystal's structure and ground state.", "Another structure of this formula, one from Alexandria in space group Immm, lies 15 meV per atom below the crystal."]}, "run_times": {"this_property": ["Our DFT code, r²SCAN single point with electric field gradients, 2 runs (11 atoms): 45 s (972 k-points) and 77 s (1,728 k-points) on 16 vCPUs (Intel Xeon)."]}}